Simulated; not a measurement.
{"formula": "Fr2PdH4", "space_group": "P4_2/mnm", "property": "refractive index and optical absorption", "method": {"name": "r²SCAN+rVV10 by independent particles, moved to HSE06's gap, without excitons, local fields, phonons or spin–orbit coupling", "program": "dft", "known_error": "In our tests on 54 crystals with direct gaps over 1.2 eV, it missed the refractive index measured below the gap by 3% on average, while Abbe numbers were about a quarter too high, and absorption near the edge was often only half the measured."}, "notes": ["The onsets share the error of HSE06's gap. In our tests on nine compounds of Pd, Pt or Ir without moments, none an oxide, fluoride or chloride, HSE06 missed the measured gap by 0.3 eV on average, either way.", "The remaining notes are on the crystal's structure and ground state.", "Nearly all the compounds of Fr from which the hull is built are copies of like elements' compounds, so a missing competing phase is likelier than usual.", "The gap in r²SCAN+rVV10 is typically 20 to 30% too narrow, by our tests."], "structure": {"cell": {"a": 6.254, "c": 8.87}, "sites": [["Fr", "4d", 0, 0.5, 0.25], ["Pd", "2a", 0, 0, 0], ["H", "4e", 0, 0, 0.1857], ["H", "4f", 0.1864, 0.1864, 0]], "relaxed_in": "r²SCAN+rVV10", "starting_structure": "a guess, made by putting other elements into another crystal's structure, with its cell estimated from like compounds, by learned potentials and a fit to DFT's volumes"}, "values": {"refractive_index_at_long_wavelengths": 1.79, "electronic_permittivity": 3.22, "refractive_index_at_589_nm": 1.85, "refractive_index_at_589_nm_by_polarisation": {"across c": 1.84, "along c": 1.86}, "birefringence_at_long_wavelengths": 0.017, "birefringence_at_589_nm": 0.015, "abbe_number": 21, "onset_of_direct_absorption_at_1_per_μm_eV": 4.46, "onset_above_band_gap_eV": 0.22, "onset_of_direct_absorption_at_10_per_μm_eV": 4.55, "direct_absorption_at_589_nm_per_μm": 0, "efficiency_of_an_ideal_solar_cell_0.5_μm_thick_by_direct_absorption_percent": 0.0}, "ground_state": {"method": "r²SCAN+rVV10", "program": "dft", "energy_above_hull_meV_per_atom": 0, "magnetic_order": "none"}, "notes_on_the_results": {"notes": ["Every transition is moved up by 1.08 eV, which makes the least direct gap 4.25 eV, as in HSE06. That is also its band gap.", "The transition across r²SCAN+rVV10's least direct gap, at Γ, is forbidden or nearly so: its Kane energy 2|p|²/m is under 0.01 eV. The first transition at that point whose mean Kane energy is 1 eV or more lies 1.32 eV higher.", "Some polarisation reaches 1 per μm at 4.46 eV, and at 4.55 eV all of them do, a spread of 0.09 eV. By axis, it is first reached at 4.46 eV across c and 4.55 eV along c.", "Up to 11 eV, the mean ε₂, smoothed by 0.1 eV, has peaks of 5.5 at 5.4 eV and 2.1 at 8.0 eV."]}, "run_times": {"this_property": ["HSE06 single point with band energies (14 atoms, 3×3×3 k-mesh, bands at 6 k-points): 21 s on 16 vCPUs (Intel Xeon).", "r²SCAN+rVV10 single point with independent-particle optics, 2 runs (14 atoms, 64 k-points): 47 s (1 k-point for the optics, 39 empty bands) and 7.6 min (74 empty bands, k·p interpolation between the k-points) on 4 vCPUs (Intel Xeon).", "Together these used 39 vCPU-minutes."]}}